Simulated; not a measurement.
{"formula": "C", "space_group": "Fd-3m", "property": "the electronic and static permittivities, Born charges and optical vibrations at Γ", "method": {"name": "the dielectric response, starting from the crystal as relaxed in PBE0", "program": "our DFT code", "run_in": "PBE0", "as_run": ["Our DFT code calculated the response to a field and the vibrations at Γ by perturbation theory in PBE0, for the relaxed crystal."], "by_quantity": ["birefringence: PBE0, of the electrons alone, at long wavelengths; in size", "refractive index: PBE0, of the electrons alone, at long wavelengths"], "in_general": "Perturbation theory gives the electronic permittivity and, except in most magnets, the Born charges. Where it can't take the ground state's functional, another stands in. Harmonic vibrations give the ions' part. Against measurements, r²SCAN's electronic permittivity was typically 5% off (HSE06's 2%), at worst 31% high or 66% low, and the top frequency 3%. Across 120 crystals, r²SCAN's static permittivity was typically 4% off below 20, and 21% above. Our DFT code gives the electrons' response and force constants. A repeat uses VASP. Our own scripts take slopes where runs give only forces or Berry phases, impose symmetry and sum rules, find the modes, and apply Gonze and Lee's formulas."}, "notes": ["Our DFT code calculated the response to a field and the vibrations at Γ by perturbation theory in PBE0, for the relaxed crystal.", "The Born charges are zero by symmetry."], "values": {"electronic_permittivity": 5.54, "static_permittivity": 5.5, "refractive_index": 2.354, "birefringence": 0, "lowest_optical_vibration_at_Γ_in_cm⁻¹": 1375, "highest_vibration_at_Γ_without_the_longitudinal_shift_in_cm⁻¹": 1375, "highest_vibration_at_Γ_with_the_longitudinal_shift_in_cm⁻¹": 1375}, "structure": {"origin_choice": 2, "cell": {"a": 3.545}, "sites": [["C", "8a", 0.125, 0.125, 0.125]], "relaxed_in": "PBE0", "starting_structure": "a measured one from the Crystallography Open Database"}, "notes_on_the_results": {"notes": ["Electronic permittivity ε∞, with the ions held: 5.54. Well below the gap and above the vibrations, the mean gives a refractive index of 2.354.", "No vibration is polar, so the static permittivity is the same.", "Optical vibrations at Γ in cm⁻¹: 1375 (×3)."]}, "run_times": {"this_calculation": ["Our DFT code, PBE0 DFPT Γ-point phonons with their ground state (2 atoms, 9×9×9 k-mesh): 6 s on 16 vCPUs (Intel Xeon).", "Our DFT code, PBE0 single point (2 atoms, 6×6×6 k-mesh): 1 s on 16 vCPUs (Intel Xeon).", "Our DFT code, PBE0 DFPT permittivity and Born charges with their ground state, 2 runs (2 atoms): 5 s (6×6×6 k-mesh) and 5 s (9×9×9 k-mesh) on 16 vCPUs (Intel Xeon).", "Together these used 4.5 vCPU-minutes."]}}